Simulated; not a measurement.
{"formula": "TaNi3Se4", "space_group": "P-43m", "property": "electric field gradients and quadrupole couplings", "method": {"name": "r²SCAN", "program": "our DFT code", "known_error": "These runs use our DFT code's usual PAW data, as the ground state did."}, "notes": ["The gradients are for atoms at rest. Vzz is the tensor's principal value of largest size. A coupling is the size of eQVzz/h, for the isotope's tabulated quadrupole moment Q (Stone, IAEA, INDC(NDS)-0833, 2021).", "Spin–orbit coupling is left out, which can move the gradients at and beside Ta. In our tests it moved some heavy elements' by next to nothing, and Bi's in Bi₂Se₃ by over half.", "The gradients are those of the magnetic state, whose order, uneven filling of the orbitals or slight distortion can give a site a gradient or an asymmetry that the structure's symmetry forbids. Where it makes a site's atoms differ, the largest is given. An NQR line leaves out the hyperfine field of that order, which would split it.", "The remaining notes are on the crystal's structure and ground state.", "Without a U, r²SCAN can turn an insulating sulfide or selenide with moments into a metal, as r²SCAN did GaV₄S₈ in our tests, though most such metals had no gap in HSE06 either.", "r²SCAN can give a metal moments that are too large, or that the real one lacks, and can choose the wrong order."], "caution": "Some of these results are doubtful; see the notes after them.", "structure": {"cell": {"a": 5.518}, "sites": [["Ni", "3c", 0, 0.5, 0.5], ["Ta", "1b", 0.5, 0.5, 0.5], ["Se", "4e", 0.2444, 0.2444, 0.2444]], "relaxed_in": "r²SCAN", "starting_structure": "a calculated one from the Alexandria database"}, "values": {"sites": {"Ni": {"Vzz_1e21_V_per_m2": 2.64, "asymmetry": 0.0, "Vzz_axis": "along ⟨100⟩", "isotope": "61Ni", "quadrupole_coupling_size_MHz": 10.3, "highest_NQR_line_MHz": 5.16}, "Ta": {"Vzz_1e21_V_per_m2": 0.0}, "Se": {"Vzz_1e21_V_per_m2": -11.8, "asymmetry": 0.0}}}, "ground_state": {"method": "r²SCAN", "program": "our DFT code", "energy_above_hull_meV_per_atom": 61, "magnetic_order": "ferromagnetic"}, "notes_on_the_results": {"notes": ["Among the atoms of Ni, Vzz lies along 3 different directions.", "By Löwdin's projections in our DFT code, Ni's d orbitals hold 8.81 electrons, and dxy + dx²−y² − (dxz + dyz)/2 − dz² is +0.19, with z along the axis of Vzz. These counts move charge from anions to cations, so they compare only between sites with like neighbours, and to about 0.03 electron. A positive imbalance makes Vzz more positive, but uneven p orbitals, which aren't counted, often outweigh it.", "The gradient at Ni is less sure than the known error says. In our repeats of gradients over 0.3 × 10²¹ V/m² that passed our other checks, our DFT code's and VASP's sizes differed by over a quarter at 17 of 48 sites of Ni, against 4% of the sites of most other elements.", "At Se, a coarser mesh of k-points may change the gradient by up to a quarter, or by 0.04 × 10²¹ V/m² where it is small."]}, "run_times": {"this_property": ["Our DFT code, r²SCAN single point with electric field gradients (8 atoms, 2,916 k-points, spin-polarised): 2.6 min on 4 vCPUs (Intel Xeon).", "Our DFT code, r²SCAN single point with electric field gradients on a coarser k-mesh as a check (8 atoms, 1,024 k-points, spin-polarised): 2.7 min on 4 vCPUs (Intel Xeon).", "Our DFT code, r²SCAN single point (8 atoms, 256 k-points, spin-polarised): 45 s on 4 vCPUs (AMD EPYC).", "Together these used 24 vCPU-minutes."]}}